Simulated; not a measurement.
{"formula": "Y2TiNi4Ge3", "space_group": "P-4m2", "property": "relaxed structure and formation energy", "method": {"name": "r²SCAN", "program": "dft", "known_error": "On magnetic metals in our tests, it missed measured formation enthalpies by 0.08 eV per atom and volumes by 2% on average. Its competing phases and elements may have used any of our builds. Put on one zero, their energies agreed within 0.13 meV per atom in nine of ten, but about one magnetic run in fifty ended in another state."}, "notes": ["A learned potential took the relaxation's first steps, and DFT finished it. No distortion of lower symmetry was looked for, except any that an order of spins or orbitals brings, so the crystal may be unstable against one.", "The hull is built from a list of measured and predicted phases of these elements, in the same method. Most of those were relaxed by a learned potential and then loosely by DFT, which in a few left the potential's cell as it was.", "In our tests the cohesive energies of 22 transition metals missed by 0.4 eV per atom on average, and a compound carries its elements' errors in proportion.", "The states at the Fermi level are averaged over about 0.1 eV.", "A label such as Ni1 counts that element's sites, in the structure's order.", "Our list of phases has no other structure of this formula, so none was compared.", "r²SCAN can give a metal moments that are too large, or that the real one lacks, and can choose the wrong order."], "caution": "Some of these results are doubtful; see the notes after them.", "structure": {"cell": {"a": 3.942, "c": 10.285}, "sites": [["Y", "2g", 0, 0.5, 0.2611], ["Ti", "1a", 0, 0, 0], ["Ni", "1c", 0.5, 0.5, 0.5], ["Ni", "1d", 0, 0, 0.5], ["Ni", "2g", 0, 0.5, 0.8609], ["Ge", "1b", 0.5, 0.5, 0], ["Ge", "2g", 0, 0.5, 0.6326]], "relaxed_in": "r²SCAN", "before_relaxation": {"source": "a calculated one from the Alexandria database", "space_group": "P-4m2", "cell": {"a": 4.015, "c": 10.132}, "sites": [["Y", "2g", 0, 0.5, 0.2617], ["Ti", "1a", 0, 0, 0], ["Ni", "1c", 0.5, 0.5, 0.5], ["Ni", "1d", 0, 0, 0.5], ["Ni", "2g", 0, 0.5, 0.8612], ["Ge", "1b", 0.5, 0.5, 0], ["Ge", "2g", 0, 0.5, 0.6296]]}}, "values": {"formation_energy_eV_per_atom": -0.692, "energy_above_hull_meV_per_atom": 55, "cohesive_energy_eV_per_atom": 5.01, "band_gap_eV": 0.0, "states_at_fermi_level_per_eV_per_atom": 0.55, "unenhanced_sommerfeld_coefficient_mJ_per_K2_per_mol_of_atoms": 1.3, "density_g_per_cm3": 7.05, "volume_Å3_per_atom": 15.99, "magnetic_order": "ferromagnetic", "kind_of_order_is_decided_in_this_method": false, "net_moment_μB_per_formula_unit": 1.79, "dimensions_of_bonding": 3, "is_polar": false, "nearest_neighbours_Å": {"Ni–Ge": 2.35, "Ti–Ni": 2.44, "Y–Ge": 2.99}, "neighbours": {"Y": "6 Ge (4 at 2.99 and 2 at 3.33 Å), 8 Ni (4 at 3.06 and 4 at 3.15 Å) and 2 Ti at 3.33 Å [1 more Ge at 3.82 Å]", "Ti": "4 Ni at 2.44 Å, 4 Ge at 2.79 Å and 4 Y at 3.33 Å [distorted cuboctahedron]", "Ni1 and Ni2": "4 Ge at 2.40 Å, 4 Ni at 2.79 Å and 4 Y at 3.15 Å", "Ni3": "3 Ge (1 at 2.35 and 2 at 2.44 Å), 2 Ti at 2.44 Å and 4 Y at 3.06 Å", "Ge1": "4 Ni at 2.44 Å, 4 Ti at 2.79 Å and 4 Y at 3.33 Å [distorted cuboctahedron]", "Ge2": "5 Ni (1 at 2.35 and 4 at 2.40 Å) and 4 Y at 2.99 Å"}, "shortest_distances_of_other_pairs_Å": {"Ge–Ge": 3.9, "Y–Y": 3.94, "Ti–Ti": 3.94}, "lowest_mixture_of_other_formulas": [{"formula": "YNiGe", "space_group": "Pnma", "share_of_atoms": 0.5, "formation_energy_eV_per_atom": -0.831, "structure_is_from": "the Materials Project"}, {"formula": "TiNiGe", "space_group": "F-43m", "share_of_atoms": 0.2, "formation_energy_eV_per_atom": -0.749, "structure_is_by_analogy": true}, {"formula": "YNi2Ge2", "space_group": "I4/mmm", "share_of_atoms": 0.167, "formation_energy_eV_per_atom": -0.717, "structure_is_from": "the Materials Project"}, {"formula": "TiNi3", "space_group": "P6_3/mmc", "share_of_atoms": 0.133, "formation_energy_eV_per_atom": -0.465, "structure_is_from": "the Materials Project"}], "energy_above_that_mixture_meV_per_atom": 55}, "notes_on_the_results": {"notes": ["The formation energy is relative to hcp Y (ferromagnetic in r²SCAN, unlike the real metal; the moments lower that metal by about 40 meV per Y atom), ω-Ti (lower in r²SCAN than its usual form), ferromagnetic fcc Ni and diamond Ge.", "The magnetic order is undecided, since the lowest states are too close to rank with confidence."]}, "run_times": {"relaxation_and_ground_state": ["The learned potential PET-OMat, first guess at the structure, which DFT may not use (10 atoms): 10 s on 4 vCPUs (Intel Xeon).", "r²SCAN single point, 8 runs (10 atoms): from 11 s (196 k-points, light settings) to 26 s (196 k-points, spin-polarised, light settings) on 4 vCPUs (AMD EPYC), summing to 2.8 min.", "r²SCAN single point, 8 runs (spin-polarised): from 18 s (10 atoms, 588 k-points) to 2.1 min (20 atoms, 324 k-points) on 16 vCPUs (AMD EPYC), summing to 7.8 min.", "r²SCAN relaxation, 2 runs (spin-polarised, 6 steps): 28 s (10 atoms, 256 k-points) and 2.5 min (20 atoms, 324 k-points) on 16 vCPUs (AMD EPYC).", "r²SCAN single point, 6 runs (20 atoms, spin-polarised, light settings): from 2.0 min (100 k-points) to 6.2 min (128 k-points) on 16 vCPUs, summing to 22 min.", "r²SCAN single point with band energies (10 atoms, 648 k-points, bands at 149 k-points, spin-polarised): 29 s on 16 vCPUs (AMD EPYC).", "Together these used 9.0 vCPU-hours."]}}